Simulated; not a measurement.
{"formula": "AgBS2", "space_group": "R3c", "property": "vacancy", "of": {"defect": "Ag vacancy", "charge": 0}, "method": {"name": "r²SCAN supercell, relaxed in a fixed cell", "program": "dft", "known_error": "In 25 pure metals the vacancy's energy was 0.3 eV from the measured one on average and up to 1.1 eV off, and five vacancies other than O's in compounds with a gap were 0.2 to 1.1 eV too low; no alloy or metallic compound was checked, and of magnetic compounds only two oxides, whose O vacancies were 0.3 and 0.9 eV too high."}, "notes": ["It is in a supercell of 72 atoms that repeats every 10.2 Å.", "In the compound the chemical potential of Ag is at most its element's, and wherever it is lower, the vacancy costs less by as much.", "This functional tends to spread holes that may really be localised, with a distortion and a deep level, and no starting structure was made to localise a single one.", "Only the neutral defect was calculated, though in a crystal with a gap a charged one may cost less.", "The remaining notes are on the crystal's structure and ground state.", "r²SCAN puts Cu's and Ag's filled d levels too high, so such a compound's gap is typically 0.6 to 1.1 eV too narrow, and can close."], "caution": "The crystal's structure or ground state is in some doubt; see the notes after the results.", "structure": {"cell": {"a": 15.517, "c": 7.322}, "sites": [["Ag", "18b", 0.0131, 0.4686, 0], ["B", "18b", 0.021, 0.1208, 0.6265], ["S", "18b", 0.0429, 0.2461, 0.6417], ["S", "18b", 0.131, 0.0229, 0.1217]], "relaxed_in": "r²SCAN", "starting_structure": "a guess, made by putting other elements into another crystal's structure, and relaxing or resizing it with learned potentials"}, "values": {"formation_energy_with_its_atom_put_in_its_element_eV": 0.97, "the_same_with_no_atom_moved_eV": 1.09, "element_as": "fcc Ag (space group Fm-3m)", "change_of_net_moment_muB": null}, "ground_state": {"method": "r²SCAN", "program": "dft", "energy_above_hull_meV_per_atom": 0, "magnetic_order": "none"}, "notes_on_the_results": {"notes": ["Relaxing moves the nearest atoms: 3 S by between 0.07 Å inwards and 0.13 Å outwards.", "It has no moment in this cell, where both spins share an odd number of electrons equally, though a lone vacancy would have at least one unpaired. The crystal's gap in r²SCAN is 2.32 eV, and the vacancy leaves 1.0 holes in the valence band or near it.", "A learned potential (PET-OMat) gave DFT its first guess, and found no other low minimum by pushing the atoms around this vacancy.", "The remaining notes are on the crystal's structure and ground state.", "Only estimates put some other structures of this formula higher, so one may still be lower. They rest partly on stored DFT results in the DFT code's r²SCAN+rVV10, shifted by a fit to the scale of the DFT code's r²SCAN, and partly on a structure that a learned potential relaxed, and DFT didn't."]}, "run_times": {"this_property": ["The learned potential PET-OMat, relaxations of a supercell with a vacancy (71 atoms, 1 defect position): 42 s on 16 vCPUs (Intel Xeon).", "r²SCAN relaxation in a fixed cell, 2 runs (4 k-points): 27 s (71 atoms, 5 steps) and 32 s (72 atoms, 6 steps) on 16 vCPUs (AMD EPYC).", "r²SCAN single point, 4 runs (71 atoms): from 16 s (4 k-points) to 40 s (12 k-points) on 16 vCPUs (AMD EPYC), summing to 1.9 min.", "r²SCAN single point, 2 runs (24 atoms): 13 s (12 k-points) and 27 s (36 k-points) on 4 vCPUs (AMD EPYC).", "Together these used 59 vCPU-minutes.", "Its runs, timed or not, include those on the perfect crystal, but not any shared ones behind its element's energy."]}}